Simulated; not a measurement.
{"formula": "FrMgInF6", "space_group": "Imma", "property": "spin–orbit splittings at the band edges", "method": {"name": "r²SCAN with spin–orbit coupling", "program": "dft", "known_error": "In our tests on 11 semiconductors with no atom heavier than tellurium, r²SCAN's split-off energies were typically 5% under the measured ones (in Carrier and Wei, arXiv:cond-mat/0403409), while its gaps are usually too narrow, and its spin splittings have had only one test against measurement (Sakano et al., arXiv:1205.3005)."}, "notes": ["The bands, and so the gap, were made self-consistent with spin–orbit coupling, with no atom moved.", "The crystal has an inversion, which with time reversal keeps every level twofold, so no band's spins are split.", "Coordinates of k are in the reciprocal axes of the conventional cell.", "The remaining notes are on the crystal's structure and ground state.", "Nearly all the compounds of Fr from which the hull is built are copies of like elements' compounds, so a missing competing phase is likelier than usual.", "The gap of a halide in r²SCAN is typically 25 to 35% too narrow, by our tests."], "values": {"r²SCAN_gap_without_the_coupling_eV": 5.44, "r²SCAN_gap_with_the_coupling_eV": 5.45, "valence_top_at": "near k = (0.58, 0, 0)", "conduction_bottom_at": "Γ", "valence_spin_splitting_meV": 0, "valence_spin_splitting_coefficient_α_eV_Å": 0, "conduction_spin_splitting_meV": 0, "conduction_spin_splitting_coefficient_α_eV_Å": 0}, "structure": {"cell": {"a": 7.433, "b": 7.732, "c": 10.634}, "sites": [["Fr", "4e", 0, 0.25, 0.5987], ["Mg", "4c", 0.25, 0.25, 0.25], ["In", "4a", 0, 0, 0], ["F", "4e", 0, 0.25, 0.3006], ["F", "4e", 0, 0.25, 0.9183], ["F", "16j", 0.204, 0.0661, 0.1214]], "relaxed_in": "r²SCAN", "starting_structure": "a guess, made by putting other elements into another crystal's structure, with its cell estimated from like compounds, by learned potentials and a fit to DFT's volumes"}, "ground_state": {"method": "r²SCAN", "program": "dft", "energy_above_hull_meV_per_atom": 0, "magnetic_order": "none"}, "notes_on_the_results": {"notes": ["Without the coupling, neither edge is a threefold level that lies clear of the other bands, so no split-off energy is given."]}, "run_times": {"this_property": ["r²SCAN+SOC single point with band energies (18 atoms, 3×3×3 k-mesh, with a search for the band edges over many further k-points): 4.6 min on 16 vCPUs (Intel Xeon)."]}}